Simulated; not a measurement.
{"material": "amorphous As₃₉Te₃₄S₂₇", "family": "infrared chalcogenide glasses", "design": {"base": "As", "second": "S", "second_percent": 27, "third": "Te", "third_percent": 34, "fourth": null, "fourth_percent": 0}, "nominal_atomic_percent": {"As": 39.0, "S": 27.0, "Te": 34.0}, "method": "One cell of this glass, which learned potentials quenched from the melt and DFT then relaxed. One cell's values scatter about the glass's. The melts were cooled under a load, which was chosen to bring six trial glasses near their measured densities. So fast a quench leaves more disorder than a real glass has, and the composition may really crystallise or unmix. VASP then calculated the cells in r²SCAN+rVV10 at one k-point, without spin. A cell counts as relaxed if no force is over 0.15 eV/Å. A learned potential proposes how the ions follow a strain or a field, and directions in which it slides are pinned. That can leave one cell's modulus a fifth too high. The moduli are Voigt's averages, an upper bound. Neighbours are counted within 0.4 Å of the sum of their covalent radii but not across four-membered rings, and their means are over the atoms. The mean bond length averages each kind of bond's median. The formation energy is from the elements' crystals and molecules, whose runs had their own cutoff and k-meshes, with no correction. The electrons' responses are plain r²SCAN's. The spectrum is of independent electrons on a finer mesh, with the empty bands raised by HSE06's shift. Tauc's line is fitted where α is 100,000 to 400,000 per cm. The index is at 1550 nm, from that spectrum alone. The index leaves out the defects' absorption, below the Tauc gap or under 0.25 eV in r²SCAN. A nearly gapless cell's index can be a fifth from the others'.", "check_against_measurements": {"summary": "Against measurements on chalcogenide films and glasses, this method's mean error, and its root-mean-square error in a change, were: density 3% low and 4% (32 cases, and 1 with no value); Young's modulus 14% low and 20% (32 cases); index 7% high and 11% (18 cases); dielectric constant κ 4% high and 24% (8 cases, and 2 with no value); Tauc gap 22% low and 29% (27 cases). Over amorphous materials of all sorts, they were 1% high and 2% for 50 bond lengths, and 1% high and 13% for 53 coordination numbers. Between like materials the Tauc gap did no better than predicting no change. There were too few cases to judge dielectric constant κ. No formation energy or thermal conductivity was compared.", "properties": {"density": {"bar": "met", "least_change_taken_as_resolved": "10%"}, "Young's modulus": {"bar": "missed, with an error in a change of 20%, against a bar of 13% and 44% for predicting no change", "least_change_taken_as_resolved": "22%"}, "refractive index": {"bar": "missed, with an error in a change of 11%, against a bar of 3.5% and 22% for predicting no change", "least_change_taken_as_resolved": "13%"}, "mean bond length": {"bar": "missed, with an error in a change of 2.7% among films, against a bar of 2% and 22% for predicting no change", "least_change_taken_as_resolved": "4%"}, "mean coordination number": {"bar": "missed, with an error in a change of 13% (15% among films), against a bar of 10% and 69% for predicting no change", "least_change_taken_as_resolved": "17%"}}, "failed": {"Tauc gap, between like materials": "an error in a change of 29%, against a bar of 9% and 24% for predicting no change"}}, "atoms_in_the_cell": {"As": 38, "S": 26, "Te": 33}, "density_g_per_cm3": 4.53, "youngs_modulus_gpa": 17.534, "mean_coordination": 2.474, "mean_bond_length_angstrom": 2.5, "formation_energy_ev_per_atom": 0.035, "refractive_index": 3.598, "tauc_gap_ev": 0.871, "bulk_modulus_gpa": 16.559, "shear_modulus_gpa": 6.624, "hse06_gap_between_levels_at_gamma_ev": 0.803, "failures": ["It gave no response to a field. Its Born charges missed their sum rule by over 0.1 e an atom, as a stalled run's can, and it is left out."], "structure_from_the_learned_potential": {"cubic_cell_side_angstrom": 14.146, "positions_angstrom": {"As": [[8.245, 13.991, 9.302], [12.422, 3.106, 2.599], [11.899, 0.345, 2.003], [4.071, 9.81, 9.12], [3.191, 1.743, 9.106], [4.876, 5.584, 13.519], [9.792, 2.037, 11.469], [1.805, 2.09, 0.303], [1.191, 12.72, 13.201], [4.179, 3.193, 5.498], [5.904, 10.802, 11.889], [3.947, 0.529, 11.86], [6.407, 0.218, 4.405], [13.012, 1.289, 12.46], [4.25, 13.671, 3.278], [9.997, 11.845, 3.185], [1.266, 12.891, 9.166], [12.552, 9.297, 6.393], [3.742, 11.524, 6.116], [8.761, 5.44, 8.803], [4.292, 4.494, 7.616], [8.993, 8.688, 6.934], [2.157, 9.585, 3.525], [0.59, 5.659, 1.04], [5.26, 7.055, 10.674], [8.828, 2.522, 6.627], [7.838, 7.448, 3.692], [10.82, 7.159, 13.091], [11.063, 3.62, 6.647], [2.786, 9.6, 13.845], [8.672, 12.882, 12.599], [10.676, 5.35, 4.923], [6.449, 3.821, 4.78], [7.408, 3.905, 11.924], [13.275, 7.63, 3.713], [8.163, 6.296, 6.585], [11.724, 12.38, 4.909], [9.494, 9.704, 11.065]], "S": [[3.2, 13.712, 8.407], [10.904, 1.372, 13.326], [10.56, 8.886, 5.331], [7.723, 1.8, 12.688], [6.563, 12.966, 11.719], [1.185, 7.866, 4.624], [13.074, 13.824, 3.801], [3.247, 7.918, 10.008], [2.657, 12.861, 4.68], [13.251, 10.708, 4.756], [13.656, 7.615, 1.481], [9.667, 4.266, 11.818], [6.442, 2.189, 3.207], [8.69, 10.634, 12.967], [8.992, 7.629, 11.828], [7.911, 3.38, 8.529], [9.763, 12.853, 10.574], [10.949, 5.081, 8.358], [5.152, 1.627, 10.291], [4.453, 5.021, 11.34], [3.886, 11.235, 10.856], [3.818, 9.504, 5.055], [1.001, 14.143, 0.811], [7.016, 4.914, 13.894], [5.307, 7.762, 12.864], [2.013, 1.499, 11.07]], "Te": [[11.385, 11.988, 0.975], [5.798, 5.861, 3.191], [4.328, 11.797, 0.054], [13.677, 13.872, 7.388], [5.86, 0.793, 6.876], [9.878, 3.888, 2.897], [7.134, 9.518, 5.288], [1.571, 2.175, 2.97], [7.703, 8.613, 1.356], [12.314, 9.224, 12.372], [9.497, 0.293, 3.083], [11.951, 10.856, 8.403], [7.167, 9.761, 9.556], [0.386, 3.941, 8.723], [12.944, 8.259, 9.88], [5.585, 6.778, 7.097], [1.469, 6.54, 12.883], [10.024, 0.328, 7.462], [13.334, 5.108, 4.529], [12.402, 2.178, 10.135], [0.596, 10.719, 0.641], [1.712, 10.674, 7.735], [12.747, 4.132, 0.214], [13.631, 5.652, 11.182], [2.011, 5.724, 7.308], [13.043, 12.826, 11.925], [5.686, 11.608, 2.392], [6.739, 12.238, 7.943], [4.414, 1.896, 14.1], [0.823, 1.994, 6.583], [2.75, 4.558, 3.671], [3.48, 8.121, 1.724], [10.449, 8.442, 1.295]]}}, "structure_relaxed_by_dft": {"cubic_cell_side_angstrom": 14.248, "positions_angstrom": {"As": [[8.248, 14.116, 9.411], [12.513, 3.13, 2.376], [11.947, 0.3, 2.025], [4.132, 9.887, 9.241], [3.165, 1.8, 9.296], [5.041, 5.583, 13.674], [9.971, 2.033, 11.44], [1.856, 1.962, 0.396], [1.265, 12.839, 13.271], [4.272, 3.281, 5.526], [5.98, 10.911, 11.982], [3.953, 0.548, 12.006], [6.461, 0.223, 4.435], [13.142, 1.324, 12.672], [4.276, 13.758, 3.335], [10.096, 11.926, 3.275], [1.228, 12.959, 9.316], [12.683, 9.46, 6.609], [3.712, 11.574, 6.219], [8.892, 5.393, 8.752], [4.354, 4.618, 7.637], [9.052, 8.699, 7.048], [2.132, 9.668, 3.557], [0.612, 5.804, 1.077], [5.342, 7.067, 10.831], [8.769, 2.4, 6.597], [7.975, 7.582, 3.677], [10.713, 7.129, 13.136], [11.012, 3.486, 6.41], [2.958, 9.592, 13.916], [8.668, 13.022, 12.686], [10.552, 5.172, 4.624], [6.556, 3.868, 4.8], [7.488, 3.884, 11.878], [13.278, 7.821, 3.656], [8.184, 6.37, 6.591], [11.77, 12.577, 5.018], [9.44, 9.74, 11.212]], "S": [[3.131, 13.834, 8.555], [10.996, 1.49, 13.414], [10.82, 8.442, 5.661], [7.8, 1.795, 12.654], [6.586, 13.107, 11.771], [1.096, 7.94, 4.601], [13.115, 14.034, 3.887], [3.346, 7.969, 10.135], [2.696, 12.958, 4.775], [13.255, 10.852, 4.91], [13.733, 7.763, 1.439], [9.758, 4.264, 11.678], [6.53, 2.205, 3.243], [8.678, 10.764, 13.095], [8.854, 7.7, 12.0], [7.903, 3.397, 8.469], [9.785, 12.952, 10.656], [11.019, 4.886, 8.169], [5.148, 1.676, 10.449], [4.489, 5.044, 11.512], [3.925, 11.303, 10.978], [3.799, 9.592, 5.098], [1.186, 14.088, 0.923], [7.217, 4.935, 13.861], [5.423, 7.795, 13.01], [1.991, 1.562, 11.26]], "Te": [[11.491, 12.033, 1.062], [5.966, 5.894, 3.168], [4.384, 11.855, 0.087], [13.735, 14.003, 7.571], [5.775, 0.665, 6.911], [9.931, 3.685, 2.503], [7.29, 9.593, 5.285], [1.513, 2.219, 3.034], [7.738, 8.808, 1.392], [12.218, 9.223, 12.503], [9.526, 0.271, 3.054], [11.845, 11.027, 8.491], [7.136, 9.804, 9.668], [0.514, 4.024, 8.825], [13.134, 8.465, 10.01], [5.649, 6.902, 7.165], [1.639, 6.635, 13.067], [10.162, 0.459, 7.722], [13.224, 5.227, 4.315], [12.572, 2.369, 10.373], [0.659, 10.682, 0.355], [1.698, 10.728, 7.905], [12.954, 4.311, 0.054], [13.955, 5.892, 11.236], [2.048, 5.777, 7.285], [13.091, 12.945, 12.226], [5.763, 11.756, 2.439], [6.78, 12.405, 7.952], [4.497, 1.87, 0.015], [0.767, 2.0, 6.68], [2.936, 4.521, 3.611], [3.539, 8.225, 1.814], [10.472, 8.397, 1.28]]}}, "run_times": ["melt and quench on a learned NEP in LAMMPS, and an anneal on PET-MAD-S 1.6, 6 runs (97 to 103 atoms): 1,058 to 1,475 s each on 4 vCPUs (AMD EPYC).", "r²SCAN+rVV10 relaxation in VASP, 6 runs (97 to 103 atoms): 877 to 2,778 s each on 16 vCPUs (AMD EPYC).", "r²SCAN response to a field in VASP, 2 runs (97 atoms): 3,555 to 9,078 s each on 16 vCPUs (AMD EPYC).", "r²SCAN+rVV10 force constants in VASP (97 atoms): 652 s on 16 vCPUs (AMD EPYC).", "r²SCAN+rVV10 elastic constants in VASP, 6 runs (97 to 103 atoms): 697 to 2,012 s each on 16 vCPUs (AMD EPYC, Intel Xeon).", "HSE06 levels in VASP, 4 runs (97 to 103 atoms): 262 to 375 s each on 16 vCPUs (AMD EPYC, Intel Xeon).", "r²SCAN optical spectrum in VASP, 4 runs (97 to 103 atoms): 617 to 1,467 s each on 16 vCPUs (AMD EPYC).", "r²SCAN response to a field in VASP, with no result, 2 runs: 89 to 8,103 s each on 16 vCPUs (AMD EPYC, Intel Xeon)."]}